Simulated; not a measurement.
{"material": "amorphous As₁₅In₉Se₇₆", "family": "selector and phase-change alloys", "design": {"base": "Se", "second": "As", "second_percent": 15, "third": "In", "third_percent": 9, "fourth": null, "fourth_percent": 0}, "nominal_atomic_percent": {"As": 15.0, "In": 9.0, "Se": 76.0}, "method": "One cell of this glass. A learned potential (a NEP) made a melt of about 100 atoms at 1400 K. The DFT code then cooled it on r²SCAN+rVV10's own forces, from 1200 to 300 K at 14 K/ps under 0.3 GPa, at Γ, with large-core PAW datasets, a cutoff of 300 eV, a smearing of 0.15 eV, steps of 10 fs and a loose convergence of the electrons. It then relaxed the atoms and the volume at 0 K, with its usual datasets. One cell's values scatter about the glass's. The load was chosen to bring six trial glasses near their measured densities when a learned potential cooled them. So fast a quench leaves more disorder than a real glass has, and the composition may really crystallise or unmix. The DFT code calculated the cells in r²SCAN+rVV10 at Γ, without spin. A cell counts as relaxed if no force is over 0.15 eV/Å. A learned potential proposes how the ions follow a strain or a field, and directions in which it slides are pinned. That can leave one cell's modulus a fifth too high. The moduli are Voigt's averages, an upper bound. Neighbours are counted within 0.4 Å of the sum of their covalent radii but not across four-membered rings, and their means are over the atoms. The mean bond length averages each kind of bond's median. The formation energy is from the elements' crystals, in the same build and at the same cutoff but on their own k-meshes, with no correction. The electrons' responses are plain r²SCAN's. ε∞ and the Born charges are by perturbation theory, on a shifted 2×2×2 mesh. The spectrum is the DFT code's, of independent electrons on a 2×2×2 mesh, with the empty bands raised by HSE06's shift. Tauc's line is fitted where α is 100,000 to 400,000 per cm. The index is at 1550 nm, from that spectrum alone. The index leaves out the defects' absorption, below the Tauc gap or under 0.25 eV in r²SCAN. From that cut up to the foot of the range of Tauc's fit, or to 0.2 eV above the cut if that is higher, ε₂ is capped by a curve of Tauc's form, (1 − cut/E)², which is scaled to meet the spectrum there, so that ε₂ falls to zero with no step. That shape is a choice. The cut, and the share of ε₂ that the cap keeps, are the whole glass's. A nearly gapless cell's index can be a fifth from the others'. In plain r²SCAN this cell's gap is 0.79 eV at Γ, but 0.69 eV on the spectrum's mesh, so a gap at Γ overstates its band gap.", "check_against_measurements": "None of these values has been checked against measurements.", "atoms_in_the_cell": {"As": 15, "In": 9, "Se": 76}, "density_g_per_cm3": 4.498, "youngs_modulus_gpa": null, "mean_coordination": 2.48, "mean_bond_length_angstrom": 2.461, "formation_energy_ev_per_atom": -0.09, "static_dielectric_constant": 12.519, "refractive_index": 2.795, "tauc_gap_ev": 1.307, "bulk_modulus_gpa": null, "shear_modulus_gpa": null, "electronic_dielectric_constant": 8.039, "hse06_gap_between_levels_at_gamma_ev": 1.242, "failures": [], "structure_relaxed_by_dft": {"cubic_cell_side_angstrom": 14.442, "positions_angstrom": {"As": [[13.401, 9.772, 2.154], [9.555, 14.008, 2.935], [1.286, 2.775, 6.402], [2.595, 12.972, 9.373], [8.802, 6.558, 8.992], [10.834, 2.526, 7.62], [2.93, 5.148, 8.735], [12.55, 8.925, 5.349], [0.234, 10.193, 13.333], [7.698, 10.376, 9.068], [1.349, 12.926, 1.825], [2.319, 3.59, 0.977], [5.492, 7.618, 8.35], [3.136, 10.279, 4.574], [11.196, 10.268, 8.429]], "In": [[5.636, 12.443, 5.17], [7.461, 1.623, 5.158], [9.823, 5.353, 5.638], [6.294, 11.201, 1.699], [10.147, 3.858, 1.854], [9.787, 13.121, 6.592], [10.005, 7.642, 2.128], [12.318, 13.369, 9.345], [6.103, 13.712, 10.718]], "Se": [[4.789, 2.58, 7.468], [6.308, 7.793, 0.534], [5.628, 4.139, 13.302], [2.845, 12.703, 5.398], [8.204, 10.388, 3.296], [0.879, 6.513, 14.014], [5.022, 2.424, 5.113], [8.576, 3.16, 6.973], [10.457, 5.92, 0.333], [7.913, 10.57, 12.656], [3.369, 7.465, 9.384], [5.911, 7.557, 12.642], [1.441, 13.169, 12.79], [14.272, 12.795, 3.692], [14.317, 3.543, 0.824], [5.251, 6.188, 6.362], [6.616, 5.966, 9.711], [10.533, 1.925, 0.031], [0.504, 5.193, 8.775], [8.321, 7.222, 6.755], [8.631, 12.34, 10.484], [3.097, 0.351, 12.33], [9.89, 10.188, 1.614], [11.189, 0.005, 1.18], [0.309, 7.886, 5.07], [10.638, 2.204, 11.564], [2.811, 1.407, 1.826], [9.099, 8.762, 10.13], [9.759, 14.123, 9.065], [11.735, 6.994, 4.169], [5.264, 1.699, 1.789], [4.95, 13.122, 2.803], [4.636, 9.285, 1.218], [11.874, 4.611, 7.025], [8.274, 1.566, 2.67], [12.339, 11.87, 2.684], [2.965, 5.646, 6.389], [12.151, 8.239, 7.637], [12.328, 12.147, 11.631], [10.757, 3.656, 9.761], [2.765, 1.456, 7.84], [1.924, 9.097, 6.272], [13.074, 9.977, 11.074], [12.483, 11.926, 7.165], [4.845, 12.519, 8.797], [2.341, 10.72, 10.444], [12.725, 9.202, 14.33], [1.749, 8.383, 12.851], [0.871, 7.203, 1.814], [0.388, 9.965, 9.453], [5.328, 9.901, 5.511], [11.894, 3.133, 3.623], [13.509, 4.606, 2.763], [0.026, 13.911, 0.071], [6.857, 1.698, 10.138], [5.768, 9.786, 11.934], [1.037, 1.349, 4.494], [7.557, 12.366, 14.121], [2.628, 4.453, 3.185], [8.2, 4.942, 3.621], [0.167, 5.124, 11.099], [10.921, 0.17, 4.857], [3.033, 6.691, 2.597], [7.876, 4.066, 12.778], [1.179, 10.516, 1.402], [5.113, 13.69, 13.107], [1.479, 12.407, 7.276], [0.894, 3.027, 11.839], [9.145, 10.559, 7.037], [13.517, 1.544, 11.679], [5.596, 3.932, 1.229], [7.788, 7.312, 3.444], [13.894, 1.261, 6.34], [7.19, 13.867, 6.59], [13.89, 0.958, 9.353], [8.149, 1.772, 12.124]]}}, "notes_on_the_results": {"why_null": "Values of youngs_modulus_gpa, bulk_modulus_gpa and shear_modulus_gpa that aren't known to be sound are left out."}, "run_times": ["melt and quench on a learned NEP in LAMMPS, and an anneal on PET-MAD-S 1.6, of which only 4 hot melts are used here, 6 runs (100 atoms): 958 to 1,358 s each on 4 vCPUs (AMD EPYC).", "r²SCAN+rVV10 dynamics in the DFT code, for one of a quench's four stages, 16 runs (100 atoms): 183 to 263 s each on one H100.", "r²SCAN+rVV10 relaxation, 4 runs (100 atoms): 160 to 814 s each on 8 vCPUs (AMD EPYC, Intel Xeon).", "r²SCAN optical spectrum and HSE06 levels in the DFT code, 4 runs (100 atoms): 139 to 245 s each on 16 vCPUs (AMD EPYC, Intel Xeon).", "r²SCAN+rVV10 elastic constants in the DFT code, with the ions' moves proposed by the learned potential PET-MAD-S 1.6, 4 runs (100 atoms): 182 to 281 s each on 16 vCPUs (AMD EPYC).", "r²SCAN response to a field in the DFT code, 4 runs (100 atoms): 20 to 27 s each on one H100.", "r²SCAN+rVV10 force constants in the DFT code, along moves proposed by the learned potential PET-MAD-S 1.6, 4 runs (100 atoms): 143 to 233 s each on 16 vCPUs (AMD EPYC)."]}